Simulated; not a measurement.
{"formula": "HfTi2Pt4Sb4", "space_group": "I-42m", "property": "surface energy and band edges", "of": {"face": "(1 0 1)", "terminations": ["half a plane of Sb, with Pt at 0.73 Å beneath it as cut", "half a plane of Sb, with Pt at 0.73 Å beneath it as cut"]}, "method": {"name": "r²SCAN on a slab, with HSE06 for the band edges that are marked so", "program": "dft", "known_error": "In our tests on ten faces, ionisation energies were on average 0.4 eV off in HSE06 and 0.8 in r²SCAN, and up to 1.1 and 1.7 too low (MgO), and seven faces' affinities 0.3 and 0.4 eV off on average, and up to 0.9 and 1.2; the surface energy is untested."}, "notes": ["The band edges given are the crystal's own.", "The surface stress is rough: in our test on one face of a metal, it went from 0.8 to 1.9 N/m with the mesh and the thickness.", "The cut leaves half of one plane on each side, and a face that ends in a whole plane can have very different values.", "The cut breaks 9.3 Pt–Sb (2.64 to 2.76 Å), 6.9 Ti–Sb (3.07 to 3.14 Å), 4.6 Ti–Pt (2.64 Å) and 2.3 Hf–Sb (3.13 Å) bonds per nm², for the two new faces together.", "The slab's two sides end in the same planes, but their atoms may lie differently, so its energy and stress are their means, and any pair of numbers has one for each.", "The slab is bare and stoichiometric. A learned potential (PET-OMat) chose its cut and starting positions, from which r²SCAN relaxed it, with its middle held. A reconstruction may have been missed.", "The remaining notes are on the crystal's structure and ground state.", "With spin–orbit coupling a gap in r²SCAN is usually too narrow, so it needn't be nearer the real one than the gap without."], "caution": "Some of these results are doubtful; see the notes after them.", "structure": {"cell": {"a": 6.268, "c": 12.271}, "sites": [["Hf", "2a", 0, 0, 0], ["Ti", "4d", 0, 0.5, 0.25], ["Pt", "8i", 0.2362, 0.2362, 0.1336], ["Sb", "4c", 0, 0.5, 0], ["Sb", "4e", 0, 0, 0.2663]], "relaxed_in": "r²SCAN", "starting_structure": "a calculated one from the Open Quantum Materials Database", "slab": {"atoms": 66, "thickness_A": 16.7, "surface_cell": {"a": 7.57, "b": 11.66, "gamma": 101.8}}}, "values": {"mean_surface_energy_J_per_m2": 1.39, "ionisation_energy_eV": [4.86, 4.98], "electron_affinity_eV": [3.83, 3.96], "ionisation_energy_hse06_eV": [4.98, 5.14], "electron_affinity_hse06_eV": [3.45, 3.6], "work_function_eV": [4.5, 4.62], "mean_tensile_surface_stress_averaged_over_directions_N_per_m": 1.2, "outer_atoms_move_out_from_slab_middle_A": [{"Sb": -0.16}, {"Sb": -0.17}]}, "ground_state": {"method": "r²SCAN", "program": "dft", "energy_above_hull_meV_per_atom": 8, "magnetic_order": "none"}, "notes_on_the_results": {"notes": ["The slab has next to no gap, because its faces have states of their own or charge passes between them. Moments or a larger reconstruction could open a gap and lower the energy.", "HSE06 was run on a mesh that is coarse for a slab with no gap, so its band edges are less sure.", "The final run, on a finer mesh than the relaxation's, leaves forces of up to 0.10 eV/Å, so the moves are rough.", "The values leave out spin–orbit coupling, which takes the crystal's gap from 1.03 to 0.90 eV, and can move both band edges.", "Another cut of this face gives 1.4 J/m², as the mean of its two sides.", "Another cut of this face gives 1.41 J/m².", "The remaining notes are on the crystal's structure and ground state.", "Without spin–orbit coupling, a narrow gap in r²SCAN of a compound of Sb, Te, Hg or Tl can be too wide as well as too narrow."]}, "run_times": {"this_property": ["The learned potential PET-OMat, first guess at the structure, which DFT may not use (11 atoms): 13 s on 4 vCPUs (AMD EPYC).", "The learned potential PET-OMat, screening and relaxations of candidate slabs, 4 runs (at most 128 atoms): from 38 s (1 face) to 3.4 min (12 faces) on 16 vCPUs, summing to 7.1 min.", "r²SCAN single point, 29 runs: from 16 s (44 atoms, 8 k-points, cell with vacuum) to 6.7 min (66 atoms, 45 k-points, cell with vacuum) on 16 vCPUs, summing to 48 min.", "r²SCAN single point, 8 runs: from 20 s (11 atoms, 4×4×4 k-mesh) to 6.8 min (33 atoms, 16 k-points, cell with vacuum) on 4 vCPUs (Intel Xeon), summing to 15 min.", "r²SCAN relaxation in a fixed cell, 16 runs (cell with vacuum): from 21 s (33 atoms, 9 k-points, 6 steps) to 5.2 min (66 atoms, 18 k-points, 5 steps) on 16 vCPUs, summing to 27 min.", "HSE06 single point with band energies (11 atoms, 75 k-points, bands at 3 k-points): 61 s on 16 vCPUs (Intel Xeon).", "r²SCAN single point with band energies, 2 runs (11 atoms, bands at 1 k-point): 16 s (32 k-points) and 23 s (75 k-points) on 4 vCPUs (Intel Xeon).", "r²SCAN single point with band energies, 3 runs (66 atoms, cell with vacuum): from 5.0 min (12 k-points, bands at 17 k-points) to 9.7 min (45 k-points, bands at 17 k-points) on 16 vCPUs (Intel Xeon), summing to 22 min.", "HSE06 single point, 6 runs (cell with vacuum): from 63 s (22 atoms, 12 k-points) to 8.2 min (44 atoms, 6 k-points) on 16 vCPUs, summing to 21 min.", "Together these used 34 vCPU-hours.", "These runs were for 7 cuts of its faces together."]}}